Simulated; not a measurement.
{"formula": "HfTiN", "space_group": "Cmmm", "property": "surface energy and work function", "of": {"face": "(1 1 0)", "termination": "half a plane of N, with Hf at 1.07 Å beneath it as cut"}, "method": {"name": "r²SCAN on a slab", "program": "dft", "known_error": "In our r²SCAN tests, work functions were 0.2 eV too low on average and up to 0.7 (37 faces of 16 crystals), and five elements' mean surface energies within 21% of measurement; compounds' are untested."}, "notes": ["The surface stress is rough: in our test on one face of a metal, it went from 0.8 to 1.9 N/m with the mesh and the thickness.", "The cut leaves half of one plane on each side, and a face that ends in a whole plane can have very different values.", "The slab is bare and stoichiometric. A learned potential (PET-OMat) chose its cut and starting positions, from which r²SCAN relaxed it. A reconstruction may have been missed, and no other thickness was tried.", "The values leave out spin–orbit coupling."], "values": {"surface_energy_J_per_m2": 2.72, "work_function_eV": 4.42, "tensile_surface_stress_averaged_over_directions_N_per_m": 0.9, "outer_atoms_move_out_from_slab_middle_A": {"N": -0.34}}, "structure": {"cell": {"a": 7.005, "b": 7.522, "c": 3.144}, "sites": [["Hf", "4i", 0, 0.2916, 0], ["Ti", "4h", 0.1986, 0, 0.5], ["N", "2a", 0, 0, 0], ["N", "2c", 0.5, 0, 0.5]], "relaxed_in": "r²SCAN", "starting_structure": "a calculated one from the Open Quantum Materials Database", "slab": {"atoms": 36, "thickness_A": 15.4, "surface_cell": {"a": 5.14, "b": 6.29, "gamma": 90.0}}}, "ground_state": {"method": "r²SCAN", "program": "dft", "energy_above_hull_meV_per_atom": 19, "magnetic_order": "none"}, "notes_on_the_results": {"notes": ["The cut breaks 24.8 Hf–Ti (3.06 Å), 12.4 Hf–Hf (3.13 to 3.56 Å), 12.4 Hf–N (2.22 Å) and 6.2 Ti–N (2.11 Å) bonds per nm², for the two new faces together.", "Another cut of this face gives 2.98 J/m², as the mean of its two sides.", "Another cut of this face gives 2.68 J/m², as the mean of its two sides."]}, "run_times": {"this_property": ["The learned potential PET-OMat, first guess at the structure, which DFT may not use (6 atoms): 15 s on 4 vCPUs (AMD EPYC).", "The learned potential PET-OMat, screening and relaxations of candidate slabs, 3 runs (at most 112 atoms): from 31 s (1 face) to 2.6 min (13 faces) on 16 vCPUs (AMD EPYC), summing to 3.8 min.", "r²SCAN relaxation in a fixed cell, 6 runs (cell with vacuum): from 23 s (24 atoms, 60 k-points, 5 steps) to 2.4 min (36 atoms, 48 k-points, 7 steps) on 16 vCPUs, summing to 7.9 min.", "r²SCAN relaxation in a fixed cell (48 atoms, 36 k-points, cell with vacuum, 6 steps): 7 s on one H100 GPU.", "r²SCAN single point, 3 runs: from 40 s (6 atoms, 2,736 k-points) to 4.0 min (24 atoms, 144 k-points, cell with vacuum) on 4 vCPUs, summing to 5.8 min.", "r²SCAN single point, 9 runs: from 16 s (6 atoms, 2,592 k-points) to 2.5 min (36 atoms, 108 k-points, cell with vacuum) on 16 vCPUs, summing to 10 min.", "r²SCAN single point (48 atoms, 72 k-points, cell with vacuum): 6 s on one H100 GPU.", "Together these used 6.2 vCPU-hours and 13 s of an H100.", "These runs were for 7 cuts of its faces together."]}}